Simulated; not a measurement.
{"formula": "PbSO4", "space_group": "Pnma", "property": "surface energy and band edges", "of": {"face": "(0 0 1)", "termination": "O, with O at 0.36 Å and Pb at 0.90 Å beneath it as cut"}, "method": {"name": "r²SCAN on a slab, with HSE06 for the band edges that are marked so", "program": "dft", "known_error": "In our tests on ten faces, ionisation energies were on average 0.4 eV off in HSE06 and 0.8 in r²SCAN, and up to 1.1 and 1.7 too low (MgO), and seven faces' affinities 0.3 and 0.4 eV off on average, and up to 0.9 and 1.2; the surface energy is untested."}, "notes": ["The band edges are the crystal's own, and leave out the face's states in the gap.", "The cut breaks 17.5 Pb–O (2.59 to 2.96 Å) bonds per nm², for the two new faces together.", "The slab is bare and stoichiometric. A learned potential (PET-OMat) chose its cut and starting positions, from which r²SCAN relaxed it, with its middle held. A reconstruction may have been missed.", "The remaining notes are on the crystal's structure and ground state.", "The gap in r²SCAN is typically 20 to 30% too narrow, by our tests.", "With spin–orbit coupling a gap in r²SCAN is usually too narrow, so it needn't be nearer the real one than the gap without."], "structure": {"cell": {"a": 8.456, "b": 5.417, "c": 6.983}, "sites": [["Pb", "4c", 0.1914, 0.25, 0.1696], ["S", "4c", 0.065, 0.25, 0.6822], ["O", "4c", 0.1957, 0.25, 0.5408], ["O", "4c", 0.4087, 0.25, 0.9081], ["O", "8d", 0.0815, 0.0264, 0.806]], "relaxed_in": "r²SCAN", "starting_structure": "a measured one from the Crystallography Open Database", "slab": {"atoms": 72, "thickness_A": 20.9, "surface_cell": {"a": 5.42, "b": 8.46, "gamma": 90.0}}}, "values": {"surface_energy_J_per_m2": 0.34, "ionisation_energy_eV": 7.76, "electron_affinity_eV": 3.07, "ionisation_energy_hse06_eV": 8.4, "electron_affinity_hse06_eV": 2.81, "gap_at_face_eV": 4.53, "filled_surface_states_above_valence_top_eV": 0.16, "tensile_surface_stress_averaged_over_directions_N_per_m": 0.8, "outer_atoms_move_out_from_slab_middle_A": {"O": -0.1}}, "ground_state": {"method": "r²SCAN", "program": "dft", "energy_above_hull_meV_per_atom": 0, "magnetic_order": "none"}, "notes_on_the_results": {"notes": ["The values leave out spin–orbit coupling, which takes the crystal's gap from 4.69 to 4.14 eV, and can move both band edges.", "Another cut of this face gives 0.4 J/m²."]}, "run_times": {"this_property": ["The learned potential PET-OMat, first guess at the structure, which DFT may not use (24 atoms): 17 s on 4 vCPUs (AMD EPYC).", "The learned potential PET-OMat, screening and relaxations of candidate slabs, 4 runs: from 4.8 min (at most 128 atoms, 1 face) to 17 min (at most 128 atoms, 12 faces) on 16 vCPUs, summing to 35 min.", "r²SCAN relaxation in a fixed cell, 4 runs (6 k-points, cell with vacuum): from 42 s (72 atoms, 7 steps) to 93 s (144 atoms, 10 steps) on 16 vCPUs, summing to 3.9 min.", "r²SCAN relaxation in a fixed cell, 4 runs (6 k-points, cell with vacuum): from 51 s (72 atoms, 7 steps) to 2.1 min (48 atoms, 8 steps) on 4 vCPUs, summing to 5.0 min.", "r²SCAN single point, 6 runs (cell with vacuum): from 14 s (48 atoms, 6 k-points) to 77 s (144 atoms, 6 k-points) on 16 vCPUs, summing to 3.5 min.", "r²SCAN single point, 9 runs: from 9 s (24 atoms, 48 k-points) to 83 s (48 atoms, 12 k-points, cell with vacuum) on 4 vCPUs, summing to 5.3 min.", "r²SCAN single point with band energies, 4 runs (cell with vacuum): from 56 s (72 atoms, 8 k-points, bands at 18 k-points) to 2.0 min (72 atoms, 12 k-points, bands at 22 k-points) on 16 vCPUs, summing to 6.3 min.", "r²SCAN single point with band energies (24 atoms, 24 k-points, bands at 1 k-point): 11 s on 4 vCPUs (Intel Xeon 6975P-C).", "HSE06 single point with band energies (24 atoms, 24 k-points, bands at 3 k-points): 14 s on 16 vCPUs (AMD EPYC).", "HSE06 single point, 4 runs (cell with vacuum): from 31 s to 2.1 min (both of those: 48 atoms, 6 k-points) on 16 vCPUs, summing to 5.7 min.", "Together these used 15 vCPU-hours.", "These runs were for 4 cuts of its faces together."]}}